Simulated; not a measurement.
{"formula": "Ni2SnSe3", "space_group": "R-3m", "property": "Bader charges", "method": {"name": "r²SCAN+rVV10, with Bader's analysis of the density", "program": "our DFT code", "known_error": "In our tests on over 100 crystals, our DFT code's and VASP's mean charges of an element differed by 0.01 e in the median, and by about 0.3 e at most, in perchlorates, where our DFT code's match a calculation with all the electrons."}, "notes": ["Sites are numbered by element in the order of the structure's list, and are given only where an element's atoms differ by 0.05 e or more.", "A Bader charge is not an oxidation state: in a salt it's usually smaller, and in an alloy it also counts how the atoms share the space.", "Our own script averages the atoms' charges, and gives any maximum of the density on a bond between two like atoms of a non-metal or metalloid to those atoms.", "Electrons between the atoms, as in an electride, count as an atom's unless the density has a maximum there.", "The values leave out spin–orbit coupling."], "caution": "The crystal's structure or ground state is in some doubt; see the notes after the results.", "structure": {"cell": {"a": 6.91, "c": 16.753}, "sites": [["Ni", "3a", 0, 0, 0], ["Ni", "9e", 0.5, 0, 0], ["Sn", "6c", 0, 0, 0.2244], ["Se", "18h", 0.1659, 0.8341, 0.5914]], "relaxed_in": "r²SCAN+rVV10", "starting_structure": "a calculated one from the Alexandria database"}, "values": {"mean_charges_e": {"Ni": 0.28, "Sn": 0.7, "Se": -0.42}, "charges_of_unlike_sites_e": {"Ni1": 0.5, "Ni2": 0.21}, "mean_basin_volumes_Å3": {"Ni": 11.4, "Sn": 23.4, "Se": 23.1}}, "ground_state": {"method": "r²SCAN+rVV10", "program": "our DFT code", "energy_above_hull_meV_per_atom": 94, "magnetic_order": "none"}, "notes_on_the_results": {"notes": ["The remaining notes are on the crystal's structure and ground state.", "Another structure of this formula, one from Alexandria in space group P-3m1, lies 61 meV per atom below the crystal."]}, "run_times": {"this_property": ["Our DFT code, r²SCAN+rVV10 single point with Bader charges (12 atoms, 7×7×7 k-mesh): 9 s on 16 vCPUs (AMD EPYC)."]}}